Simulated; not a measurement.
{"formula": "BaCoF4", "space_group": "Cc", "property": "orbital make-up of the electronic states", "method": {"name": "r²SCAN+U (U = 2.3 eV on Co), with Löwdin's projections of the states", "program": "our DFT code", "known_error": "In our tests on eleven compounds of Cr to Ni, VASP's U, which acts on other orbitals than our DFT code's, gave the d states 1 to 9 points more of the valence edge, in one made the lowest empty state another band's, and moved the d states' centre up by up to 0.4 eV and the anion's p down by up to 0.6 in the five where those were compared, while another choice of orbitals often changes a share by 10 to 60% of itself."}, "notes": ["Our DFT code projects the states on free atoms' orbitals, made orthogonal by Löwdin's method, and our own script averages over energy, so counts and shares are approximate.", "A shell's centre is the mean energy of the middle 80% of its filled states, over all its element's atoms, and its marks are the means around their 10% and 90% points. Its count includes its share of the bonds, so a formally empty shell has one too.", "What a shell has below the lowest energy that is counted, as in the 2s bands of N, O and F, is left out, so its count can be short.", "Energies are from the valence-band top, and states are counted down to −12 eV, or −17 for Ba 5p. A shell may have gaps between its marks, so its centre is a mean and needn't be a level. Weight in a distant band can pull a mark far out, and the centre too.", "The U lowers the filled states of the shell that it acts on and raises the empty ones, so these figures depend on its size.", "The shares of the highest filled and the lowest empty state are means over any states that are degenerate with them. Those within 0.3 eV can differ, since a flatter band nearby can outweigh that state.", "The rest of the states lies in shells that aren't named, such as most elements' outer s, or in no orbital, as between the atoms. Most metals' empty p shells aren't projected on, so their neighbours' counts and shares take in part of that weight.", "The empty d shell of Ba is projected on for the shares, and not for the counts.", "The d shell of Ba is wide enough to take in part of the neighbours' states, so its weight in the filled states can be too high.", "These states are calculated without spin–orbit coupling, which would split Ba 5p.", "The remaining notes are on the crystal's structure and ground state.", "In our tests on five chlorides and bromides, the gap in r²SCAN with a U was up to 1.5 eV too narrow. We have tested no fluoride, whose gap may be several eV too narrow.", "r²SCAN+U can choose the wrong magnetic order, or give one to a crystal that really has none.", "With a U, an order of the d orbitals can distort a crystal far more than it really does."], "caution": "The crystal's structure or ground state is in some doubt; see the notes after the results.", "values": {"filled_shells": {"Ba 5p": {"electrons_per_atom": 5.9, "centre_eV": -10.63, "lower_mark_eV": -10.8, "upper_mark_eV": -9.4}, "Co 3d": {"electrons_per_atom": 7.1, "centre_eV": -2.16, "lower_mark_eV": -5.2, "upper_mark_eV": -0.1}, "F 2p": {"electrons_per_atom": 5.8, "centre_eV": -3.61, "lower_mark_eV": -5.3, "upper_mark_eV": -2.2}}, "shares_within_0.3_eV_of_the_valence_band_top_percent": {"Co 3d": 85, "F 2p": 14, "the rest": 1}, "shares_within_0.3_eV_of_the_conduction_band_bottom_percent": {"Co 3d": 96, "F 2p": 3, "the rest": 1}, "shares_of_the_highest_filled_state_percent": {"Co 3d": 82, "F 2p": 17, "the rest": 1}, "shares_of_the_lowest_empty_state_percent": {"Co 3d": 96, "F 2p": 3, "Ba 5d": 1, "the rest": 1}}, "structure": {"cell": {"a": 4.199, "b": 14.545, "c": 5.872, "beta": 90.09}, "sites": [["Ba", "4a", 0, 0.1463, 0], ["Co", "4a", 0.0032, 0.412, 0.9576], ["F", "4a", 0, 0.3335, 0.2348], ["F", "4a", 0.0028, 0.0781, 0.4491], ["F", "4a", 0.0071, 0.4714, 0.6395], ["F", "4a", 0.4976, 0.2004, 0.2587]], "relaxed_in": "r²SCAN+U (U = 2.3 eV on Co)", "starting_structure": "a measured one from the Crystallography Open Database"}, "ground_state": {"method": "r²SCAN+U", "program": "our DFT code", "energy_above_hull_meV_per_atom": 1, "magnetic_order": "antiferromagnetic"}, "notes_on_the_results": {"notes": ["The highest energy at which Ba 5p holds most of the states is −10.40 eV, and the next band begins 4.25 eV above that.", "The remaining notes are on the crystal's structure and ground state.", "The crystal's structure is within 0.1 Å of space group Cmc2_1.", "The crystal's relaxation began in space group Cmc2_1 with 12 atoms in the primitive cell, and didn't keep that symmetry.", "The electrons with a U may settle in several states, and this is the lowest that a search found in this cell."]}, "run_times": {"this_property": ["Our DFT code, r²SCAN+U single point with density of states, 2 runs (24 atoms, 60 k-points, 560-point k-mesh for the density of states, spin-polarised): 2.3 to 7.6 min each on 16 vCPUs (AMD EPYC).", "Of these, the runs added for the analysis of the shells used 2.0 vCPU-hours.", "Of these, the runs added for the analysis of the band edges used 37 vCPU-minutes."]}}